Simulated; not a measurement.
{"formula": "K2PdS2", "space_group": "Immm", "property": "Seebeck coefficient against doping and temperature", "of": {"carriers": "holes"}, "method": {"name": "Boltzmann equation at a constant relaxation time, on r²SCAN's bands with spin–orbit coupling", "program": "The DFT code and BoltzTraP2 26.3.1", "known_error": "In our only tests with gaps over 1 eV in r²SCAN, on three oxides and TiCoSb, whose gaps reach 2.2 eV, it fell short of all 14 measured coefficients, typically by a third."}, "notes": ["BoltzTraP2 interpolated the bands from 583 k-points that symmetry leaves distinct, and misses further points near the edges by about 1 meV.", "Each mass is that of one parabolic band with as many holes and the same conductivity or Seebeck coefficient. Those are of the holes alone, and count the undoped crystal's own among them.", "While one sign of carrier conducts, the coefficient depends on how the relaxation time changes with energy, and not on its length. The second set of values has scattering in proportion to the density of states, which in doped crystals missed measurements by more, nearly always falling short, and sometimes had the wrong sign.", "Doping only moves the Fermi level in the static crystal's bands, which is crude at 10²¹ per cm³. Phonon drag and polarons are left out, and whether the crystal can be so doped or so heated isn't calculated.", "The remaining notes are on the crystal's structure and ground state.", "The gap in r²SCAN is typically 20 to 30% too narrow, by our tests."], "caution": "Some of these results are doubtful; see the notes after them.", "values": {"net_doping_per_cm3": [1e+18, 1e+19, 1e+20, 1e+21], "seebeck_coefficient_microvolt_per_K": {"300 K": [734, 536, 338, 146], "600 K": [794, 596, 397, 199], "900 K": [539, 621, 426, 228]}, "seebeck_coefficient_with_scattering_by_density_of_states_microvolt_per_K": {"300 K": [706, 508, 312, 135], "600 K": [788, 589, 392, 199], "900 K": [194, 619, 432, 237]}, "seebeck_coefficient_by_axis_microvolt_per_K": {"a": {"300 K": [736, 538, 340, 149], "600 K": [798, 600, 402, 204], "900 K": [612, 628, 432, 233]}, "b": {"300 K": [725, 527, 329, 134], "600 K": [769, 570, 372, 169], "900 K": [130, 576, 389, 186]}, "c": {"300 K": [716, 518, 320, 128], "600 K": [778, 580, 381, 185], "900 K": [757, 611, 414, 216]}}, "conductivity_over_relaxation_time_1e18_per_ohm_m_s": {"300 K": [0.016, 0.16, 1.6, 15], "600 K": [0.014, 0.14, 1.4, 13], "900 K": [0.016, 0.12, 1.2, 12]}, "conductivity_over_relaxation_time_by_axis_1e18_per_ohm_m_s": {"a": {"300 K": [0.039, 0.39, 3.8, 36], "600 K": [0.034, 0.34, 3.4, 33], "900 K": [0.039, 0.32, 3.2, 31]}, "b": {"300 K": [0.0072, 0.072, 0.72, 6.5], "600 K": [0.0055, 0.055, 0.55, 5.0], "900 K": [0.0074, 0.043, 0.42, 3.9]}, "c": {"300 K": [0.0011, 0.011, 0.11, 0.93], "600 K": [0.00083, 0.0083, 0.082, 0.75], "900 K": [0.00077, 0.007, 0.069, 0.65]}}, "undoped_seebeck_coefficient_microvolt_per_K": {"900 K": -361}, "undoped_seebeck_coefficient_with_scattering_by_density_of_states_microvolt_per_K": {"900 K": -630}, "undoped_seebeck_coefficient_by_axis_microvolt_per_K": {"a": {"900 K": -236}, "b": {"900 K": -662}, "c": {"900 K": 428}}, "undoped_conductivity_over_relaxation_time_1e18_per_ohm_m_s": {"900 K": 0.013}, "undoped_conductivity_over_relaxation_time_by_axis_1e18_per_ohm_m_s": {"a": {"900 K": 0.026}, "b": {"900 K": 0.012}, "c": {"900 K": 0.00028}}, "undoped_carriers_of_each_sign_per_cm3": {"900 K": 2.8e+17}, "fermi_level_below_the_valence_band_top_eV": {"300 K": [-0.16, -0.1, -0.04, 0.03], "600 K": [-0.37, -0.25, -0.13, 0.0], "900 K": [-0.59, -0.42, -0.24, -0.04]}, "conductivity_mass_in_electron_masses": {"300 K": [1.8, 1.8, 1.8, 1.9], "600 K": [2.1, 2.1, 2.1, 2.2], "900 K": [2.3, 2.3, 2.3, 2.4]}, "seebeck_mass_in_electron_masses": {"300 K": [6.4, 6.4, 6.4, 5.9], "600 K": [5.1, 5.1, 5.1, 4.8], "900 K": [4.3, 4.3, 4.3, 4.1]}, "highest_power_factor_over_relaxation_time_1e10_W_per_m_K2_s": {"300 K": 32, "600 K": 52, "900 K": 61}, "doping_at_that_power_factor_per_cm3": {"300 K": 8e+20, "600 K": 1e+21, "900 K": 1e+21}, "seebeck_coefficient_at_that_power_factor_microvolt_per_K": {"300 K": 168, "600 K": 199, "900 K": 228}, "gap_of_these_bands_eV": 1.3}, "structure": {"cell": {"a": 3.614, "b": 7.143, "c": 9.363}, "sites": [["K", "4i", 0, 0, 0.3085], ["Pd", "2b", 0, 0.5, 0.5], ["S", "4g", 0, 0.2172, 0]], "relaxed_in": "r²SCAN", "starting_structure": "a calculated one from the Materials Project"}, "ground_state": {"method": "r²SCAN", "program": "dft", "energy_above_hull_meV_per_atom": 0, "magnetic_order": "none"}, "notes_on_the_results": {"notes": ["The undoped crystal's own electrons and holes change the coefficient by 10 μV/K or more up to 10¹⁸ per cm³ at 900 K, and the second set's often at heavier doping and lower temperature too. Those values hang on the gap, and on giving electrons and holes the same relaxation time. r²SCAN usually makes a gap too narrow. HSE06 gives these bands a gap of 2.24 eV.", "The bands have a gap of 1.30 eV, against a gap of 1.30 eV without spin–orbit coupling.", "Within 0.3 eV of their top, the valence bands have maxima at the zone-boundary point k = (0, 0, 1) (one valley) and at the zone-boundary point k = (0.5, 0, 0.5) (one valley). Here k is in the reciprocal axes of the conventional cell. Valleys with a barrier of under 15 meV between them count as one.", "The undoped values hang on the gap, and the coefficient above all on the assumption that electrons and holes have the same relaxation time. At 300 and 600 K the gap is too wide for the sums to give them.", "The values without an axis are for grains of all orientations side by side. It can conduct under 5% as well along c as it does at best, so the coefficient there is of little use, and a few carriers of the other sign can set it.", "The highest power factor is sought among the dopings of 10¹⁷ to 10²¹ per cm³ that give the coefficient the carriers' own sign, and leave the Fermi level within 0.5 eV of the gap. At 600 and 900 K it is still rising at one of those limits.", "The remaining notes are on the crystal's structure and ground state.", "Learned potentials relaxed some other structures of this formula and put them higher, and DFT didn't calculate them, so one may still be lower."]}, "run_times": {"this_property": ["r²SCAN+SOC single point with band energies, 3 runs (5 atoms, 80 k-points): from 7 s (bands at 65 k-points) to 15 s (bands at 264 k-points) on 16 vCPUs (AMD EPYC), summing to 34 s.", "BoltzTraP2, band interpolation and Boltzmann transport (5 atoms, 5 bands, 583 irreducible k-points): 5 s on 4 vCPUs (AMD EPYC).", "BoltzTraP2, band interpolation and search for valleys (5 atoms, 5 bands, 583 irreducible k-points): 4 s on 4 vCPUs (AMD EPYC).", "Together these used 9.7 vCPU-minutes."]}}